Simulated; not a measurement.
{"series": "on amorphous SiO₂ with 4.1 OH per nm²: first M(OEt)₄ binds at O–H and loses OEt as EtOH; and in this step the grafted group loses OEt as EtOH to another O–H", "what_changes": "the central atom M", "about": "These values are gathered from the members' own records, and the series may have further members that aren't given here. A pair of members is compared in the methods that have both. The methods disagree on it if two put it in opposite orders, each by more than any stated margin, and it's otherwise too close to tell if one is within that margin. Signs are counted likewise. A percentage is null where the mean size is within the margin. Agreement between methods doesn't show that they're right.", "quantities": [{"quantity": "the largest rise on the whole way from the reactants to the products, any desorption included, in eV", "methods_and_checks": ["Plane-wave PAW DFT on slabs in VASP 6.6.1, with no zero-point terms. A learned potential proposed the structures, r²SCAN+rVV10 converged them, and any other method is a single point on those. This sort of step missed our check against measurements. Against 4 measured apparent activation energies, of silanes with silica's OH and of water with Al–CH₃, with zero-point terms added, r²SCAN+rVV10 was off by 0.27 eV on average (31% of their mean size), and too low in 2. On the same structures the error was 0.26 eV (30%) in HSE06-D3(BJ), 0.28 eV (33%) in rev-vdW-DF2, 0.48 eV (56%) in RPBE. Of 5 differences over 0.3 eV between those cases, r²SCAN+rVV10 had the right sign in 3, and was off by 0.45 eV (55%) on average. One reference was measured in supercritical CO₂, and one is our slope through two measured rates. No barrier of a metal precursor, or on a nitride, was checked. As a rough test of energies, one molecule's ligand exchanges in r²SCAN+rVV10 released this share of a whole cycle's measured heat, which includes the film's condensation: 72% for Al₂O₃. These checks, and any counts of repeated searches, are from calculations in our DFT code, another code. On our DFT code's structures for 81 cases, VASP's barriers and energies differed from that code's by a mean 0.016 eV in r²SCAN+rVV10 (1.4% of their mean size), by 0.009 eV or less in HSE06-D3(BJ) and RPBE (under 1%), and by 0.031 eV in rev-vdW-DF2 (3%). In the 38 quickest of 64 cases that were repeated whole, r²SCAN+rVV10's values differed by a median 0.013 eV (1%). But three of those searches ended with another path or site, and had values up to fourfold, or 1.5 eV, apart. RPBE has no dispersion term, so can put a state that dispersion binds, as it does a large adsorbed molecule, far too high. The methods' agreement is therefore also counted without it. A value “on a cluster” is a hybrid's on the slab, corrected to the named method on a cluster that is cut from it, and so isn't independent of that hybrid's."], "members": [{"member": "Ge", "note": "Its own record lists a doubt. One of its bonds parts where no saddle was located, so its value may be too low. Its first exchange was kept to paired silanols, and so may be at another site than that exchange's own record has. It lies at whichever site of one amorphous patch its own search chose, so a difference from another member can be that of their sites.", "r²SCAN+rVV10": 0.97, "CCSD(T) on a cluster": 1.23, "HSE06-D3(BJ)": 1.14, "rev-vdW-DF2": 0.95, "RPBE": 0.88, "ωB97M-V on a cluster": 1.14}, {"member": "Ti", "note": "Its own record lists a doubt. Its step draws two distant sites together, and its energies may be far lower at a closer pair. Its first exchange was kept to paired silanols, and so may be at another site than that exchange's own record has. It lies at whichever site of one amorphous patch its own search chose, so a difference from another member can be that of their sites.", "r²SCAN+rVV10": 1.15, "CCSD(T) on a cluster": 1.16, "HSE06-D3(BJ)": 1.17, "rev-vdW-DF2": 1.12, "RPBE": 1.12, "ωB97M-V on a cluster": 1.11}], "agreement": {"margin": 0.03, "all methods but CCSD(T) on a cluster and RPBE and ωB97M-V on a cluster": {"on_each_member's_sign": {"agree": 2, "disagree": 0}, "on_each_pair's_order": {"agree": 0, "disagree": 0, "too_close_to_tell": 1}}, "all methods": {"on_each_member's_sign": {"agree": 2, "disagree": 0}, "on_each_pair's_order": {"agree": 0, "disagree": 1}}, "HSE06-D3(BJ) against r²SCAN+rVV10": {"on_each_member's_sign": {"agree": 2, "disagree": 0}, "on_each_pair's_order": {"agree": 0, "disagree": 0, "too_close_to_tell": 1}, "mean_difference": 0.095, "mean_absolute_difference_as_percent_of_the_mean_size": 9.0, "mean_absolute_difference_in_changes_between_members_as_percent_of_their_mean_size": 83.3}, "rev-vdW-DF2 against r²SCAN+rVV10": {"on_each_member's_sign": {"agree": 2, "disagree": 0}, "on_each_pair's_order": {"agree": 1, "disagree": 0}, "mean_difference": -0.025, "mean_absolute_difference_as_percent_of_the_mean_size": 2.4, "mean_absolute_difference_in_changes_between_members_as_percent_of_their_mean_size": 5.6}, "CCSD(T) on a cluster against r²SCAN+rVV10": {"on_each_member's_sign": {"agree": 2, "disagree": 0}, "on_each_pair's_order": {"agree": 0, "disagree": 1}, "mean_difference": 0.135, "mean_absolute_difference_as_percent_of_the_mean_size": 12.7, "mean_absolute_difference_in_changes_between_members_as_percent_of_their_mean_size": 138.9}, "RPBE against r²SCAN+rVV10": {"on_each_member's_sign": {"agree": 2, "disagree": 0}, "on_each_pair's_order": {"agree": 1, "disagree": 0}, "mean_difference": -0.06, "mean_absolute_difference_as_percent_of_the_mean_size": 5.7, "mean_absolute_difference_in_changes_between_members_as_percent_of_their_mean_size": 33.3}, "ωB97M-V on a cluster against r²SCAN+rVV10": {"on_each_member's_sign": {"agree": 2, "disagree": 0}, "on_each_pair's_order": {"agree": 0, "disagree": 0, "too_close_to_tell": 1}, "mean_difference": 0.065, "mean_absolute_difference_as_percent_of_the_mean_size": 9.9, "mean_absolute_difference_in_changes_between_members_as_percent_of_their_mean_size": 116.7}}}, {"quantity": "the reaction energy, in eV", "methods_and_checks": ["Plane-wave PAW DFT on slabs in VASP 6.6.1, with no zero-point terms. A learned potential proposed the structures, r²SCAN+rVV10 converged them, and any other method is a single point on those. This sort of step missed our check against measurements. Against 4 measured apparent activation energies, of silanes with silica's OH and of water with Al–CH₃, with zero-point terms added, r²SCAN+rVV10 was off by 0.27 eV on average (31% of their mean size), and too low in 2. On the same structures the error was 0.26 eV (30%) in HSE06-D3(BJ), 0.28 eV (33%) in rev-vdW-DF2, 0.48 eV (56%) in RPBE. Of 5 differences over 0.3 eV between those cases, r²SCAN+rVV10 had the right sign in 3, and was off by 0.45 eV (55%) on average. One reference was measured in supercritical CO₂, and one is our slope through two measured rates. No barrier of a metal precursor, or on a nitride, was checked. As a rough test of energies, one molecule's ligand exchanges in r²SCAN+rVV10 released this share of a whole cycle's measured heat, which includes the film's condensation: 72% for Al₂O₃. These checks, and any counts of repeated searches, are from calculations in our DFT code, another code. On our DFT code's structures for 81 cases, VASP's barriers and energies differed from that code's by a mean 0.016 eV in r²SCAN+rVV10 (1.4% of their mean size), by 0.009 eV or less in HSE06-D3(BJ) and RPBE (under 1%), and by 0.031 eV in rev-vdW-DF2 (3%). In the 38 quickest of 64 cases that were repeated whole, r²SCAN+rVV10's values differed by a median 0.013 eV (1%). But three of those searches ended with another path or site, and had values up to fourfold, or 1.5 eV, apart. RPBE has no dispersion term, so can put a state that dispersion binds, as it does a large adsorbed molecule, far too high. The methods' agreement is therefore also counted without it. A value “on a cluster” is a hybrid's on the slab, corrected to the named method on a cluster that is cut from it, and so isn't independent of that hybrid's."], "members": [{"member": "Ge", "note": "Its own record lists a doubt. Its first exchange was kept to paired silanols, and so may be at another site than that exchange's own record has. It lies at whichever site of one amorphous patch its own search chose, so a difference from another member can be that of their sites.", "r²SCAN+rVV10": 0.71, "CCSD(T) on a cluster": 0.7, "HSE06-D3(BJ)": 0.71, "rev-vdW-DF2": 0.69, "RPBE": -0.08, "ωB97M-V on a cluster": 0.71}, {"member": "Ti", "note": "Its own record lists a doubt. Its step draws two distant sites together, and its energies may be far lower at a closer pair. Its first exchange was kept to paired silanols, and so may be at another site than that exchange's own record has. It lies at whichever site of one amorphous patch its own search chose, so a difference from another member can be that of their sites.", "r²SCAN+rVV10": 0.83, "HSE06-D3(BJ)": 0.92, "rev-vdW-DF2": 0.89, "RPBE": 0.36}], "agreement": {"margin": 0.03, "all methods but CCSD(T) on a cluster and RPBE and ωB97M-V on a cluster": {"on_each_member's_sign": {"agree": 2, "disagree": 0}, "on_each_pair's_order": {"agree": 1, "disagree": 0}}, "all methods": {"on_each_member's_sign": {"agree": 1, "disagree": 1}, "on_each_pair's_order": {"agree": 1, "disagree": 0}}, "HSE06-D3(BJ) against r²SCAN+rVV10": {"on_each_member's_sign": {"agree": 2, "disagree": 0}, "on_each_pair's_order": {"agree": 1, "disagree": 0}, "mean_difference": 0.045, "mean_absolute_difference_as_percent_of_the_mean_size": 5.8, "mean_absolute_difference_in_changes_between_members_as_percent_of_their_mean_size": 75.0}, "rev-vdW-DF2 against r²SCAN+rVV10": {"on_each_member's_sign": {"agree": 2, "disagree": 0}, "on_each_pair's_order": {"agree": 1, "disagree": 0}, "mean_difference": 0.02, "mean_absolute_difference_as_percent_of_the_mean_size": 5.2, "mean_absolute_difference_in_changes_between_members_as_percent_of_their_mean_size": 66.7}, "RPBE against r²SCAN+rVV10": {"on_each_member's_sign": {"agree": 1, "disagree": 1}, "on_each_pair's_order": {"agree": 1, "disagree": 0}, "mean_difference": -0.63, "mean_absolute_difference_as_percent_of_the_mean_size": 81.8, "mean_absolute_difference_in_changes_between_members_as_percent_of_their_mean_size": 266.7}}}]}